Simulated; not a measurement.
{"formula": "Ti4Ni2O", "space_group": "Fd-3m", "property": "the elastic constants, and the bulk, shear and Young's moduli", "method": {"name": "small strains, starting from the crystal as relaxed in revPBE", "program": "our DFT code", "run_in": "revPBE", "as_run": ["Our DFT code strained the relaxed crystal, in revPBE."], "in_general": "The cell is strained slightly along each independent direction, its atoms are relaxed, and the elastic constants are read from the stresses, in the ground state's own method and magnetic order. The moduli are Hill's means for a dense polycrystal at 0 K. They say how a perfect crystal gives at first, and nothing of when it yields or breaks. Our DFT code, VASP or ABINIT gives the forces and stresses, and our own scripts fit the constants to them. Outside our DFT code they also relax the atoms, and they correct VASP's stress for its cutoff."}, "notes": ["Our DFT code strained the relaxed crystal, in revPBE."], "structure": {"origin_choice": 2, "cell": {"a": 11.4}, "sites": [["Ti", "16c", 0, 0, 0], ["Ti", "48f", 0.4425, 0.125, 0.125], ["Ni", "32e", 0.2116, 0.2116, 0.2116], ["O", "16d", 0.5, 0.5, 0.5]], "relaxed_in": "revPBE", "starting_structure": "a measured one from the Crystallography Open Database"}, "values": {"bulk_modulus_in_GPa": 162, "shear_modulus_in_GPa": 71, "Young's_modulus_in_GPa": 186}, "notes_on_the_results": {"notes": ["Elastic constants in GPa (atoms relaxed under strains of about 2%): C₁₁ = 260, C₁₂ = 113, C₄₄ = 69.4.", "A polycrystal, by Hill's mean: bulk modulus 162 GPa, shear modulus 71.0 GPa, Young's modulus 186 GPa, Poisson's ratio 0.31."]}, "run_times": {"this_calculation": ["Our DFT code, revPBE relaxation in a fixed cell for the elastic constants, 3 runs (28 atoms, 9×9×9 k-mesh, spin-polarised): from 3.6 min (4 steps) to 36 min (6 steps) on 16 vCPUs (AMD EPYC), summing to 57 min."]}}